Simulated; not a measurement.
{"formula": "La3Ni2B2N3", "space_group": "I4/mmm", "property": "phonon-limited electrical resistivity", "method": {"name": "Harmonic phonons and their coupling to the electrons by linear response in r²SCAN, without spin–orbit coupling, and then the Boltzmann equation, whose result our own script scales to the converged plasma energy", "program": "dft", "known_error": "In our tests it gave 0.35 to 1.6 times the measured resistivities of 37 compounds, and typically 0.85 times."}, "notes": ["The mesh of phonons stands for a supercell 11 Å wide. The electrons' smearing of 0.4 eV, with which the phonons were calculated, can hide a weak charge-density wave. For the sums over the Fermi surface, the phonons and their coupling were interpolated onto a much denser mesh.", "The resistivity that is given without an axis is the inverse of the conductivity's mean over directions, the mean free path is a mean too, and the plasma energy a root mean square.", "In our tests on 20 superconductors, λ in r²SCAN was typically 1.5 times the value inferred from experiment."], "caution": "Some of these results are doubtful; see the notes after them.", "values": {"resistivity_300K_microohm_cm": 28, "resistivity_by_axis_300K_microohm_cm": {"a": 22, "c": 72}, "resistivity_rise_300K_percent_per_K": 0.42, "resistivity_77K_microohm_cm": 2.8, "resistivity_of_8nm_wire_along_best_of_three_axes_300K_microohm_cm": 34, "current_weighted_mean_free_path_300K_nm": 5.7, "drude_lifetime_300K_fs": 9.7, "electronic_thermal_conductivity_by_wiedemann_franz_300K_W_per_m_K": 26, "plasma_energy_eV": 4.2, "plasma_energy_by_axis_eV": {"a": 4.8, "c": 2.7}, "root_mean_square_fermi_speed_1e6_m_per_s": 0.53, "states_of_both_spins_at_fermi_level_per_eV_per_atom": 0.35, "electron_phonon_coupling_lambda": 0.47, "transport_electron_phonon_coupling": 0.5, "phonon_energy_below_which_half_of_the_transport_coupling_lies_meV": 24, "phonon_energy_below_which_half_of_the_resistivity_at_77K_lies_meV": 18}, "structure": {"cell": {"a": 3.761, "c": 19.882}, "sites": [["La", "2a", 0, 0, 0], ["La", "4e", 0, 0, 0.3691], ["Ni", "4d", 0, 0.5, 0.25], ["B", "4e", 0, 0, 0.2006], ["N", "2b", 0, 0, 0.5], ["N", "4e", 0, 0, 0.1279]], "relaxed_in": "r²SCAN", "starting_structure": "a measured one from the Crystallography Open Database"}, "ground_state": {"method": "r²SCAN", "program": "dft", "energy_above_hull_meV_per_atom": 14, "magnetic_order": "none"}, "notes_on_the_results": {"notes": ["In μΩ cm, the resistivity is 1207 times the transport coupling, λ_tr, over the square of the plasma energy in eV, times 0.86 for how fully 300 K excites the phonons, and times 0.96 for the rest: the current favours the states that scatter least, and the bands change within kT of the Fermi level. The rise with temperature and the value at 77 K are by Ziman's formula, which at 77 K lay 10 to 80% above the full Boltzmann equation in our tests.", "The wire is a square one along a, the best of three directions at right angles, whose walls scatter every electron diffusely. Wires in other directions may differ: in our two tests on cubic metals, they gave up to 7% more in NiAl, and about twice as much in ReO₃.", "The mean free path isn't scaled to the converged plasma energy, and its convergence with the mesh for the Fermi surface wasn't checked. With an eighth of the points on the mesh for the Fermi surface, the resistivity comes out within 1%, and the wire's differs by 1%. The full mesh's density of states is within 3% of the converged one. The phonons' own mesh wasn't refined. The phonons were calculated directly at none of the wavevectors that would double the primitive cell, so an instability there could be missed."]}, "run_times": {"this_property": ["r²SCAN single point, 2 runs (10 atoms): 6 s (72 k-points) and 10 s (675 k-points) on 4 vCPUs (AMD EPYC).", "r²SCAN relaxation (10 atoms, 256 k-points, 5 steps): 16 s on 4 vCPUs (AMD EPYC).", "r²SCAN relaxation (10 atoms, 675 k-points, 6 steps): 13 s on 16 vCPUs (AMD EPYC).", "r²SCAN DFPT electron–phonon coupling with its ground state, Boltzmann resistivity and Eliashberg equations (10 atoms, 243 k-points, 9-point q-mesh, 4,608-point fine k- and q-mesh): 23 min on 60 vCPUs (Intel Xeon).", "Together these used 23 vCPU-hours."]}}